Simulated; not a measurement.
{"formula": "CdSe", "space_group": "P6_3mc", "property": "a dopant's or impurity's charge states, levels and formation energy", "of": {"defect": "interstitial Ar"}, "series": ["Guests between the atoms in CdSe (P6_3mc)", "Ar between the atoms in different crystals"], "results": {"r²SCAN+rVV10": {"method": {"name": "r²SCAN+rVV10 supercell at one k-point, searched from several starting structures in PBEsol, corrected for its size, and set against HSE06's band edges, with the energies of the states that are stable or nearly so from a larger supercell of 96 atoms at four k-points", "program": "VASP 6.6.1 for the supercells and the alignment of the band edges, and our DFT code for the host's permittivities, gap in HSE06 and competing phases, with our own scripts for the search, the relaxations and the size correction", "known_error": "As it's run here, against 10 measured levels of interstitials (all in Si or Ge), this method was 0.08 eV off on average, or 7% of the gap (18% at worst), where guessing mid-gap is 27% off. Any that it didn't find in the gap (2) count as at its edge. That passed our mark. The tests of the method as it's run here weren't blind: the calculation, and our rules for which values count, were refined after results on those cases had been seen, though nothing was fitted to them. Formation energies were checked only for 8 interstitial 3d metals in Si, and were 0.43 eV (16%) from measured ones on average, and mostly too low.", "formation_energies": "They are VASP's, all lowered by 0.04 eV, which is our DFT code's difference from it on single points at a charge of 0, each with its own elements. That is because VASP's PAW files here are lighter."}, "values": {"host_band_gap_in_HSE06_eV": 1.58, "stable_charges": [0], "transition_levels": [], "formation_energy_with_fermi_level_at_valence_band_top_eV": {"0": 1.66}, "formation_energy_with_fermi_level_in_mid_gap_eV": 1.66, "growth_for_these_energies": {"favours_the_defect": "most", "chemical_potentials_from_elements_at_0_K_eV": {"Ar": 0.0}, "in_equilibrium_with": ["elemental Ar"]}}, "bader_charges": {"method": "Bader's partition of r²SCAN+rVV10's density in our DFT code, on VASP's structures and spins, in units of e. They are usually much smaller than formal charges.", "by_the_cell's_charge": {"0": {"guest": -0.1, "nearest_neighbours": [{"element": "Cd", "count": 6, "mean_charge": 0.83, "in_the_perfect_crystal": 0.82}, {"element": "Se", "count": 6, "mean_charge": -0.82, "in_the_perfect_crystal": -0.82}]}}}, "second_code": {"method": "Our DFT code repeated the stable states in r²SCAN+rVV10 as single points on VASP's structures and spins, with its own PAW files and its own energies of the elements. It then searched each for a lower electronic state, with the spin free and the atoms held. The structures, the band edges, any change in a larger supercell and any hydrogen-like estimate are taken from the first calculation, so those aren't checked.", "formation_energy_from_the_elements_in_mid_gap": {"VASP_eV": 1.71, "dft_eV": 1.66, "difference_as_percent": -2.5}, "search_by_charge": {"0": "It found no state more than 0.05 eV lower."}}}, "HSE06": {"method": {"name": "HSE06 supercell at one k-point, with the atoms relaxed from where r²SCAN+rVV10 left them after a search in PBEsol, and corrected for its size, with r²SCAN+rVV10's changes of energy in a larger supercell of 96 atoms at four k-points", "program": "Our DFT code, after the semilocal runs in VASP 6.6.1, with our own scripts for the search, the relaxations and the size correction", "known_error": "As it's run here, against 9 measured levels of interstitials (all in Si or Ge), this method was 0.13 eV off on average, or 12% of the gap (28% at worst), where guessing mid-gap is 26% off. Any that it didn't find in the gap (2) count as at its edge. That missed our pass mark, since it lacked over a fifth of the levels. It gave no value for 1 more. The tests of the method as it's run here weren't blind: the calculation, and our rules for which values count, were refined after results on those cases had been seen, though nothing was fitted to them."}, "values": {"host_band_gap_eV": 1.58, "stable_charges": [0], "transition_levels": []}}, "DD-RSH-CAM": {"method": {"name": "DD-RSH-CAM supercell at one k-point, with the atoms relaxed from where r²SCAN+rVV10 left them after a search in PBEsol, and corrected for its size, with r²SCAN+rVV10's changes of energy in a larger supercell of 96 atoms at four k-points", "program": "Our DFT code, after the semilocal runs in VASP 6.6.1, with our own scripts for the search, the relaxations and the size correction", "known_error": "As it's run here, against 9 measured levels of interstitials (all in Si or Ge), this method was 0.23 eV off on average, or 20% of the gap (54% at worst), and mostly too high, where guessing mid-gap is 26% off. Any that it didn't find in the gap (2) count as at its edge. That missed our pass mark, since it lacked over a fifth of the levels. It gave no value for 1 more. The tests of the method as it's run here weren't blind: the calculation, and our rules for which values count, were refined after results on those cases had been seen, though nothing was fitted to them."}, "values": {"host_band_gap_eV": 2.1, "stable_charges": [0], "transition_levels": []}}}, "agreement": "The functionals r²SCAN+rVV10, HSE06 and DD-RSH-CAM agree that this defect stays neutral, with no donor or acceptor level. These results aren't independent: the hybrids start from r²SCAN+rVV10's structures and spins, or from each other's, and try no other charge, and r²SCAN+rVV10 takes HSE06's band edges.", "formation_energy_from_the_elements_in_mid_gap": {"about": "The guest comes from its element at 0 K, and any atom that it replaces returns to its own, so no compound limits their chemical potentials. The Fermi level is in the middle of HSE06's gap, and each method has its own lowest charge there. The elements have r²SCAN's structures and magnetic orders in each method, but for weak moments and moves worth under 0.05 eV, and any change that r²SCAN found in a larger supercell is added in each. Unless it's noted otherwise, the r²SCAN and rev-vdW-DF2 values are VASP's, shifted by our DFT code's difference from it on single points in r²SCAN. The HSE06 value comes from the same code and supercells as its levels, with no dispersion forces. The rev-vdW-DF2 value comes from single points in VASP on r²SCAN's structures and spins, at each charge within 0.5 eV of the lowest in r²SCAN. HSE06's and rev-vdW-DF2's formation energies haven't been checked against measurements.", "r²SCAN+rVV10": {"program": "VASP, shifted towards our DFT code", "charge": 0, "energy_eV": 1.66}, "HSE06": {"program": "our DFT code", "charge": 0, "energy_eV": 2.16, "by_charge_with_fermi_level_at_valence_band_top_eV": {"0": 2.16}}, "rev-vdW-DF2": {"program": "VASP, shifted towards our DFT code", "charge": 0, "energy_eV": 1.71}, "agreement": {"on_the_sign": "they agree", "spread_eV": 0.5, "spread_as_percent_of_the_mean_size": 27}}, "explaining_quantities": {"about": "These are for the first supercell, and the charges that came out stable, except those whose energy is only an estimate. Each functional relaxes from the last one's structure, and stops once it's predicted to gain under 8 meV more (16 in r²SCAN, after its first step), so distances may be a few hundredths of an Å off its own minimum, or still the last one's. One k-point can split bonds that should be equal, by as much as 6% for a soft centre in a narrow gap, and so a splitting of that size doesn't show a real distortion. A guest's move off its site may be false too. Orbitals are Kohn–Sham ones at the supercell's one k-point, which misses the band edges, and count from that functional's own valence-band top with no correction for the cell's charge, so they aren't transition levels. The nearest atoms needn't all be bonded.", "host_band_edges_on_r²SCAN+rVV10's_structure_with_the_mean_potentials_aligned": {"r²SCAN+rVV10": {"valence_band_top_eV": 0.0, "conduction_band_bottom_eV": 1.07}, "HSE06": {"valence_band_top_eV": -0.29, "conduction_band_bottom_eV": 1.3}}, "host_static_permittivity_in_r²SCAN_principal_values": [9.4, 9.4, 9.9], "r²SCAN+rVV10": {"moments_and_shares": "within VASP's atomic spheres", "by_charge": {"0": {"no_atom_moved_in_this_functional": true, "nearest_atoms_Å": {"Cd": [2.92, 2.93, 2.94, 3.37, 3.38, 3.38], "Se": [3.02, 3.03, 3.03, 3.25, 3.26, 3.26]}, "largest_move_of_a_host_atom_Å": 0.17, "the_cell's_moment_μB": 0, "highest_filled_orbital": {"eV": -0.17, "percent_on_the_guest": 0}, "lowest_empty_orbital": {"eV": 2.16, "percent_on_the_guest": 0}}}}, "HSE06": {"moments_and_shares": "Hirshfeld's and Voronoi's, in our DFT code", "by_charge": {"0": {"no_atom_moved_in_this_functional": true, "nearest_atoms_Å": {"Cd": [2.92, 2.93, 2.94, 3.37, 3.38, 3.38], "Se": [3.02, 3.03, 3.03, 3.25, 3.26, 3.26]}, "largest_move_of_a_host_atom_Å": 0.17, "the_cell's_moment_μB": 0, "highest_filled_orbital": {"eV": -0.19, "percent_on_the_guest": 0}, "lowest_empty_orbital": {"eV": 2.69, "percent_on_the_guest": 0}}}}, "DD-RSH-CAM": {"moments_and_shares": "Hirshfeld's and Voronoi's, in our DFT code", "by_charge": {"0": {"no_atom_moved_in_this_functional": true, "nearest_atoms_Å": {"Cd": [2.92, 2.93, 2.94, 3.37, 3.38, 3.38], "Se": [3.02, 3.03, 3.03, 3.25, 3.26, 3.26]}, "largest_move_of_a_host_atom_Å": 0.17, "the_cell's_moment_μB": 0, "highest_filled_orbital": {"eV": -0.19, "percent_on_the_guest": 0}, "lowest_empty_orbital": {"eV": 3.21, "percent_on_the_guest": 0}}}}}, "structure": {"host": {"relaxed_in": "r²SCAN+rVV10", "relaxed_by": "our DFT code", "cell": {"a": 4.316, "c": 7.043}, "sites": [["Cd", "2b", "1/3", "2/3", 0], ["Se", "2b", "1/3", "2/3", 0.3757]], "starting_structure": "a measured one from the Crystallography Open Database"}, "defect_in_r²SCAN+rVV10": {"supercell_vectors_Å": [[8.633, 0.0, -7.043], [-4.316, 7.476, -7.043], [4.316, 7.476, 7.043]], "the_16_nearest_atoms_from_the_guest_by_charge_Å": {"0": [["Cd", -2.29, 1.31, -1.27], ["Cd", 2.31, 1.32, -1.23], ["Cd", 0.02, -2.66, -1.24], ["Se", -2.29, 1.31, 1.47], ["Se", 0.0, -2.64, 1.48], ["Se", 2.29, 1.32, 1.49], ["Se", 0.01, 2.49, -2.09], ["Se", 2.18, -1.25, -2.08], ["Se", -2.15, -1.27, -2.09], ["Cd", -0.01, 2.48, 2.29], ["Cd", -2.15, -1.25, 2.29], ["Cd", 2.15, -1.25, 2.29], ["Cd", 0.01, 4.97, -1.24], ["Cd", -4.31, -2.5, -1.23], ["Cd", 4.32, -2.5, -1.23], ["Se", -0.01, 4.97, 1.41]]}}}, "notes": {"on all the methods": ["Charges from +2 to −2 were calculated, in a supercell of 48 atoms whose images lie 11.1 Å apart. There, at one mean-value k-point, away from Γ, VASP relaxed 36 defect structures with PBEsol, and then, with r²SCAN+rVV10, the best at each charge that the defect held. A relaxation stops, often at its first step in the second functional, once it is predicted to gain under 4 meV more in the first or 8 meV in the second (16 after its first step), and that gain is counted. One that runs out of steps may have up to 50 meV left. The size correction (after Kumagai and Oba) uses a static permittivity of 9.4 to 10.0 by axis. Of the structures in PBEsol, 24 began from random places, at a charge of 0. An earlier best structure at each such charge was also relaxed further in PBEsol, towards a tolerance of 0.2 meV. Where PBEsol left other forms near the best there, the lowest few were relaxed in r²SCAN+rVV10 too. That stage found no clearly lower state that is counted.", "At a charge of 0, it has 6 Cd at 2.92 to 3.38 Å and 6 Se at 3.02 to 3.26 Å.", "Only its likeliest places and some random ones were calculated, so a lower one may have been missed.", "A guest that takes a host atom's site, and leaves that atom between the others, can count as this defect too, but the search often misses such forms. The values aren't compared with those of the two as separate defects, which may cost less.", "Only the nearest neighbours are listed, so longer bonds may be left out.", "Every value leaves out spin–orbit coupling, which in r²SCAN+rVV10 narrows the host's gap by 0.12 eV (11%).", "The host was relaxed with its symmetry kept. On a coarser k-mesh that both codes took, VASP's gap with the supercell's PAW files differs from our DFT code's in HSE06 by −0.005 eV (−0.3%), and in DD-RSH-CAM by +0.011 eV (+0.5%).", "DD-RSH-CAM's share of exact exchange comes from the electronic permittivity in r²SCAN, and wasn't made self-consistent. Fitted to the screening in the random-phase approximation on r²SCAN's bands, its inverse range is 1.19 Å⁻¹.", "The search can still miss a lower structure. In 91 settled defects of a random sample, twelve further random starting structures at each charge that they held lowered the least energy at some Fermi level by over 0.1 eV in 11, in r²SCAN's first supercell. The median of those falls was 0.4 eV (17% of the gap), and the largest 1.9 eV. Counting unstable charges too, 27 of 424 states fell by over 0.1 eV. This record's search had one more round than was tested there, and how often that still misses a structure wasn't measured.", "To scale any error here, 0.1 eV is 6.3% of this crystal's gap in HSE06. The tests and other runs of ours that the methods' notes cite mostly used earlier builds of the programs."], "on r²SCAN+rVV10": ["Aligned by the mean electrostatic potential, HSE06's valence-band top lies 0.29 eV below r²SCAN+rVV10's, and its conduction-band bottom 0.22 eV above r²SCAN+rVV10's, whose gap is 1.07 eV with the supercell's settings. Unless it is said below, a deep level stays put while those edges move, so its depth changes by that edge's shift.", "With r²SCAN+rVV10, VASP also relaxed the states that are stable or nearly so in a larger supercell, of 96 atoms whose images lie 14.1 Å apart, and corrected them likewise. That changed their energies by −0.03 eV at 0. In that cell they and the perfect crystal were last relaxed with four k-points in place of one, which by itself changed their energies by up to 0.01 eV. The results include those changes, while the structures are the first cell's. Any other charge takes the change of the nearest one that was repeated. Counting from the valence-band top, the first cell alone gave no level in the gap.", "The defect is neutral at every Fermi level, with no level in the gap.", "The chemical potentials rest on energies at 0 K in r²SCAN+rVV10, by our DFT code, of the elements, the host and any competing phases, each relaxed within its symmetry and searched for lower magnetic states in small cells. Those phases were picked from lists of known and predicted crystals by earlier calculations and learned potentials' estimates, so one may have been missed. Unmeasured cells that seem to be only the host with a little of the guest weren't counted."], "on HSE06": ["Our DFT code then relaxed the perfect cell and one of the defect's structures in HSE06, on the same lattice but without dispersion forces. The perfect cell's atoms hardly moved. The valence-band top and the gap of 1.58 eV are HSE06's by our DFT code for the crystal's own cell, whose atoms were relaxed likewise, but on a k-mesh and with its symmetry kept. That hardly changed the gap.", "At each structure's end our DFT code searched for a lower electronic state, with the net spin free. The atoms were held in that search, so it can miss a state that is lower only once they have moved. For the states that count it found none more than 0.03 eV lower.", "With r²SCAN+rVV10, VASP also relaxed the states that are stable or nearly so in a larger supercell, of 96 atoms whose images lie 14.1 Å apart, and corrected them likewise. That changed their energies by −0.03 eV at 0. In that cell they and the perfect crystal were last relaxed with four k-points in place of one, which by itself changed their energies by up to 0.01 eV. HSE06 wasn't run in that cell, and its energies at those charges are given the same changes. Any other charge takes the change of the nearest one that was repeated.", "The defect is neutral at every Fermi level, with no level found in the gap. No positive state was found to be stable in the gap. No negative state was found to be stable in the gap.", "Counting from the valence-band top, the study from r²SCAN+rVV10's energies, in the same gap, has no level in the gap.", "The defect's own relaxation in HSE06 gained 0.00 eV at 0."], "on DD-RSH-CAM": ["Our DFT code then relaxed the perfect cell and one of the defect's structures in DD-RSH-CAM, on the same lattice but without dispersion forces. The perfect cell's atoms hardly moved. The valence-band top and the gap of 2.10 eV are DD-RSH-CAM's by our DFT code for the crystal's own cell, whose atoms were relaxed likewise, but on a k-mesh and with its symmetry kept. That hardly changed the gap. DD-RSH-CAM's share of exact exchange falls from 100% at short range to 16% at long range, which is the inverse of the crystal's electronic permittivity, and is half way between at 0.4 Å.", "At each structure's end our DFT code searched for a lower electronic state, with the net spin free. The atoms were held in that search, so it can miss a state that is lower only once they have moved. For the states that count it found none more than 0.03 eV lower.", "With r²SCAN+rVV10, VASP also relaxed the states that are stable or nearly so in a larger supercell, of 96 atoms whose images lie 14.1 Å apart, and corrected them likewise. That changed their energies by −0.03 eV at 0. In that cell they and the perfect crystal were last relaxed with four k-points in place of one, which by itself changed their energies by up to 0.01 eV. DD-RSH-CAM wasn't run in that cell, and its energies at those charges are given the same changes. Any other charge takes the change of the nearest one that was repeated.", "The defect is neutral at every Fermi level, with no level found in the gap. No positive state was found to be stable in the gap. No negative state was found to be stable in the gap.", "Counting from the valence-band top, the study from r²SCAN+rVV10's energies, in HSE06's gap of 1.6 eV, has no level in the gap.", "The defect's own relaxation in DD-RSH-CAM gained 0.00 eV at 0."]}, "run_times": ["HSE06 single point, with a search for lower states, in our DFT code (48 atoms): 807 s on 8 vCPUs (Intel Xeon).", "HSE06 relaxation, with a search for lower states, in our DFT code, 2 runs (48 to 49 atoms): 126 to 418 s each on 8 vCPUs (AMD EPYC, Intel Xeon).", "HSE06 band edges of the host in our DFT code (4 atoms): 13 s on 16 vCPUs (Intel Xeon).", "HSE06 relaxation of the host's own cell in our DFT code (4 atoms): 55 s on 8 vCPUs (Intel Xeon).", "DD-RSH-CAM single point, with a search for lower states, in our DFT code (48 atoms): 430 s on 8 vCPUs (Intel Xeon).", "DD-RSH-CAM relaxation, with a search for lower states, in our DFT code, 2 runs (48 to 49 atoms): 306 to 720 s each on 8 vCPUs (Intel Xeon).", "DD-RSH-CAM band edges of the host in our DFT code (4 atoms): 105 s on 16 vCPUs (Intel Xeon).", "DD-RSH-CAM relaxation of the host's own cell in our DFT code (4 atoms): 51 s on 8 vCPUs (Intel Xeon).", "HSE06 single point of a reference in our DFT code (1 atoms): 5 s on 8 vCPUs (AMD EPYC).", "r²SCAN+rVV10 single point, with a search for lower states, in our DFT code, 2 runs (48 to 49 atoms): 43 to 113 s each on 8 vCPUs (AMD EPYC, Intel Xeon).", "r²SCAN+rVV10 single point of a reference in our DFT code (1 atoms): 8 s on 8 vCPUs (AMD EPYC)."]}